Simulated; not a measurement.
{"formula": "Rb2Cu(SO4)2·6H2O", "space_group": "P2_1/c", "property": "electric field gradients and quadrupole couplings", "method": {"name": "r²SCAN+U (U = 3 eV on Cu)", "program": "dft", "known_error": "In our tests on 74 crystals, none a known magnet or with a U, 83 quadrupole couplings lay typically 10% from the measured ones, but small ones can be far off, and in four salts with nearly degenerate d orbitals Fe's Mössbauer splittings were mostly 1.6 to 3 times too large."}, "notes": ["The gradients are for atoms at rest. Vzz is the tensor's principal value of largest size. A coupling is the size of eQVzz/h, for the isotope's tabulated quadrupole moment Q (Stone, IAEA, INDC(NDS)-0833, 2021). A site's number counts its element's sites in the structure's order.", "The gradients are those of the magnetic state, whose order, uneven filling of the orbitals or slight distortion can give a site a gradient or an asymmetry that the structure's symmetry forbids. Where it makes a site's atoms differ, the largest is given. An NQR line leaves out the hyperfine field of that order, which would split it.", "Our tests had no ²H. Where water or a CH₃, NH₃ or NH₄ group turns, a measured coupling is an average, and can be far smaller.", "The remaining notes are on the crystal's structure and ground state.", "In our tests on ten oxides and oxychlorides of divalent Cu, the gap in r²SCAN with a U missed measured ones by 0.4 eV on average, and was from 1.0 too narrow to 0.4 too wide.", "r²SCAN+U can choose the wrong magnetic order, or give one to a crystal that really has none."], "caution": "Some of these results are doubtful; see the notes after them.", "structure": {"cell": {"a": 6.218, "b": 12.291, "c": 9.214, "beta": 105.06}, "sites": [["Rb", "4e", 0.3478, 0.1504, 0.619], ["Cu", "2a", 0, 0, 0], ["H", "4e", 0.0088, 0.6907, 0.6687], ["H", "4e", 0.0839, 0.1253, 0.2317], ["H", "4e", 0.0768, 0.6004, 0.7905], ["H", "4e", 0.3106, 0.6397, 0.5331], ["H", "4e", 0.3148, 0.0924, 0.1987], ["H", "4e", 0.326, 0.5596, 0.4026], ["S", "4e", 0.2735, 0.6382, 0.11], ["O", "4e", 0.0253, 0.1161, 0.8077], ["O", "4e", 0.0548, 0.6697, 0.1348], ["O", "4e", 0.1592, 0.1134, 0.1517], ["O", "4e", 0.2416, 0.5729, 0.9718], ["O", "4e", 0.2868, 0.5633, 0.4997], ["O", "4e", 0.4, 0.5717, 0.2397], ["O", "4e", 0.405, 0.7374, 0.1001]], "relaxed_in": "r²SCAN+U (U = 3 eV on Cu)", "starting_structure": "a measured one from the Crystallography Open Database"}, "values": {"sites": {"Rb": {"Vzz_1e21_V_per_m2": 1.11, "asymmetry": 0.63, "isotope": "87Rb", "quadrupole_coupling_size_MHz": 3.57, "highest_NQR_line_MHz": 1.9}, "Cu": {"Vzz_1e21_V_per_m2": -21.9, "asymmetry": 0.63, "Vzz_axis": "at 90° to its shortest bond (to O)", "isotope": "63Cu", "quadrupole_coupling_size_MHz": 117, "highest_NQR_line_MHz": 62.1}, "H1": {"Vzz_1e21_V_per_m2": 3.49, "asymmetry": 0.11, "isotope": "2H", "quadrupole_coupling_size_MHz": 0.241, "highest_NQR_line_MHz": 0.187}, "H2": {"Vzz_1e21_V_per_m2": 3.32, "asymmetry": 0.11, "isotope": "2H", "quadrupole_coupling_size_MHz": 0.23, "highest_NQR_line_MHz": 0.179}, "H3": {"Vzz_1e21_V_per_m2": 3.41, "asymmetry": 0.11, "isotope": "2H", "quadrupole_coupling_size_MHz": 0.235, "highest_NQR_line_MHz": 0.183}, "H4": {"Vzz_1e21_V_per_m2": 3.1, "asymmetry": 0.13, "isotope": "2H", "quadrupole_coupling_size_MHz": 0.214, "highest_NQR_line_MHz": 0.167}, "H5": {"Vzz_1e21_V_per_m2": 3.16, "asymmetry": 0.11, "isotope": "2H", "quadrupole_coupling_size_MHz": 0.218, "highest_NQR_line_MHz": 0.17}, "H6": {"Vzz_1e21_V_per_m2": 3.11, "asymmetry": 0.12, "isotope": "2H", "quadrupole_coupling_size_MHz": 0.215, "highest_NQR_line_MHz": 0.167}, "S": {"Vzz_1e21_V_per_m2": -0.84, "asymmetry": 0.63, "isotope": "33S", "quadrupole_coupling_size_MHz": 1.4, "highest_NQR_line_MHz": 0.747}, "O1": {"Vzz_1e21_V_per_m2": -12.7, "asymmetry": 0.84, "isotope": "17O", "quadrupole_coupling_size_MHz": 7.89, "highest_NQR_line_MHz": 2.14}, "O2": {"Vzz_1e21_V_per_m2": 13.6, "asymmetry": 0.1, "isotope": "17O", "quadrupole_coupling_size_MHz": 8.44, "highest_NQR_line_MHz": 2.53}, "O3": {"Vzz_1e21_V_per_m2": -12.0, "asymmetry": 0.78, "isotope": "17O", "quadrupole_coupling_size_MHz": 7.45, "highest_NQR_line_MHz": 2.04}, "O4": {"Vzz_1e21_V_per_m2": 13.4, "asymmetry": 0.07, "isotope": "17O", "quadrupole_coupling_size_MHz": 8.28, "highest_NQR_line_MHz": 2.48}, "O5": {"Vzz_1e21_V_per_m2": -12.7, "asymmetry": 0.59, "isotope": "17O", "quadrupole_coupling_size_MHz": 7.87, "highest_NQR_line_MHz": 2.23}, "O6": {"Vzz_1e21_V_per_m2": 13.5, "asymmetry": 0.14, "isotope": "17O", "quadrupole_coupling_size_MHz": 8.37, "highest_NQR_line_MHz": 2.5}, "O7": {"Vzz_1e21_V_per_m2": 13.4, "asymmetry": 0.1, "isotope": "17O", "quadrupole_coupling_size_MHz": 8.29, "highest_NQR_line_MHz": 2.48}}}, "ground_state": {"method": "r²SCAN+U", "program": "dft", "energy_above_hull_meV_per_atom": 0, "magnetic_order": "ferromagnetic", "kind_of_order_is_decided_in_this_method": false}, "notes_on_the_results": {"notes": ["By Löwdin's projections, Cu's d orbitals hold 9.20 electrons, and dxy + dx²−y² − (dxz + dyz)/2 − dz² is −0.71, with z along the axis of Vzz. These counts move charge from anions to cations, so they compare only between sites with like neighbours, and to about 0.03 electron. A positive imbalance makes Vzz more positive, but uneven p orbitals, which aren't counted, often outweigh it.", "Where the asymmetry is near 1, Vzz's sign and axis say little.", "The remaining notes are on the crystal's structure and ground state.", "The magnetic order is undecided, since the lowest states are too close to rank with confidence.", "The electrons with a U may settle in several states, and this is the lowest that a search found in this cell."]}, "run_times": {"this_property": ["r²SCAN+U single point with electric field gradients (62 atoms, 72 k-points, spin-polarised): 78 s on 16 vCPUs (AMD EPYC).", "r²SCAN+U single point (62 atoms, 72 k-points, spin-polarised): 93 s on 16 vCPUs (AMD EPYC).", "Together these used 46 vCPU-minutes."]}}